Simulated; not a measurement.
{"formula": "CuAl3As2Se2", "space_group": "P-4m2", "property": "point defect", "of": {"defect": "N on Se's site"}, "method": {"name": "r²SCAN supercell at one k-point, searched from several starting structures in PBEsol, corrected for its size, and set against HSE06's band edges", "program": "VASP 6.6.1, with our DFT code for the band edges and the permittivity, and pydefect 0.10.1 for the correction", "known_error": "Twenty-four acceptors' levels were 0.26 eV from measured ones on average, and mostly too deep, and localised holes were up to 0.8 eV too deep; formation energies were 0.5 eV off for Schottky and Frenkel pairs, nearly all in halides, and a like calculation of neutral oxygen vacancies was 0.8 eV off."}, "notes": ["Charges from +1 to −1 were calculated, in a supercell of 64 atoms whose images lie 11.2 Å apart. There, at one mean-value k-point, away from Γ, VASP relaxed eight defect structures with PBEsol, and then, with r²SCAN, the best at each charge that the defect held. A relaxation stops, often at its first step in the second functional, once it is predicted to gain under 4 meV more in the first or 8 meV in the second, and that gain is counted. One that runs out of steps may have up to 50 meV left. The size correction (after Kumagai and Oba) uses a static permittivity of 9.4 to 9.7 by axis.", "N₂ is taken as no richer than at 1000 K and 1 bar, and all else is at 0 K.", "Only the nearest neighbours are listed, so longer bonds may be left out.", "The remaining notes are on the crystal's structure and ground state.", "r²SCAN puts Cu's and Ag's filled d levels too high, so such a compound's gap is typically 0.6 to 1.1 eV too narrow, and can close."], "caution": "Some of these results are doubtful; see the notes after them.", "values": {"host_band_gap_eV": 2.03, "stable_charges": [0, -1], "further_charges_may_be_stable": true, "transition_levels": [{"charges": "0/-1", "above_valence_band_eV": 0.58, "below_conduction_band_eV": 1.45, "kind": "hole localised at the defect"}], "formation_energy_with_fermi_level_at_valence_band_top_eV": {"0": 2.79, "-1": 3.38}, "formation_energy_with_fermi_level_in_mid_gap_eV": 2.36, "growth_for_these_energies": {"favours_the_defect": "most", "chemical_potentials_from_elements_at_0_K_eV": {"N": -2.02, "Se": -0.89}, "in_equilibrium_with": ["the phases into which the crystal would decompose, in its place", "elemental Cu", "solid AlAs from the Materials Project", "solid CuAlSe₂ from the Materials Project", "solid AlN from the Materials Project", "solid CuAs₁₀ (structure by analogy)"]}, "unpaired_electrons": {"0": 1, "-1": 0}, "capture_of_a_carrier": {"charge_before": 0, "captures": "electron", "zero_phonon_line_eV": 1.45, "relaxation_energy_eV": 0.1, "mean_phonon_energy_meV": null, "huang_rhys_factor": null, "classical_barrier_to_nonradiative_capture_eV": null, "emission_peak_if_radiative_eV": 1.34, "emission_width_at_300_K_eV": 0.17}}, "structure": {"cell": {"a": 3.972, "c": 11.271}, "sites": [["Cu", "1a", 0, 0, 0], ["Al", "1d", 0, 0, 0.5], ["Al", "2f", 0.5, 0.5, 0.2469], ["As", "2g", 0, 0.5, 0.3728], ["Se", "2g", 0, 0.5, 0.8779]], "relaxed_in": "r²SCAN", "starting_structure": "a calculated one, made by putting other elements into a structure from the Materials Project or the Crystallography Open Database and relaxing it with the learned potential PET-OMat"}, "ground_state": {"method": "r²SCAN", "program": "our DFT code", "energy_above_hull_meV_per_atom": 10, "magnetic_order": "none"}, "notes_on_the_results": {"notes": ["Aligned by the mean electrostatic potential, HSE06's valence-band top lies 0.62 eV below r²SCAN's, and its conduction-band bottom 0.02 eV above r²SCAN's, whose gap is 1.39 eV with the supercell's settings. Unless it is said below, a deep level stays put while those edges move, so its depth changes by that edge's shift.", "At the level (0/−1) the hole is localised on a pair of Cu that were 2.99 Å apart. Its energy is taken from the orbital that it empties, in the distorted cell with that orbital filled, since r²SCAN would spread it out, and moves with the valence-band top from r²SCAN to HSE06. It isn't known whether the defect can turn positive, since no starting structure put a second hole into the first one's distortion.", "At a charge of −1, it has 2 Al at 1.85 Å and 2 Cu at 1.99 Å, where Se had 2 Cu at 2.42 Å and 2 Al at 2.43 Å, and lies 0.3 Å off the site. At a charge of 0 the defect has the localised hole. It is shared by two Cu, which close from 2.99 to 2.86 Å and hold 33% of its orbital each.", "These energies put the crystal 10 meV per atom above its competing phases of other formulas, which is within the functional's error, so it is taken as level with them, which narrows the chemical potentials' range or fixes them.", "At a charge of 0 the defect can capture an electron from the conduction-band bottom, which frees 1.45 eV. The atoms then move, by 1.4 amu^½ Å in mass-weighted distance, and give 0.10 eV to phonons, so the emission peaks at 1.34 eV. Of that relaxation, 0.04 eV is the correction for the cell's size, mostly for the ions' polarisation beyond it. The motion and its forces are only those within the cell. They relax too little within the cell for the phonons' energy to be told from noise, but by a classical estimate the band is 0.17 eV wide at half its height at 300 K. As it came, that energy is 53 meV, for a Huang–Rhys factor of 1.9, which is only for information. The two states' parabolas cross 4.5 eV up, which is the classical barrier to capture without light. Any error in HSE06's gap passes into these energies. With so little relaxation the barrier can't be told from noise either. In our tests in GaN, this method's emission peaks were 0.15 to 0.9 eV too low."]}, "run_times": {"this_property": ["Our DFT code, r²SCAN single point (8 atoms, 50 k-points): 8 s on 4 vCPUs (AMD EPYC).", "Our DFT code, HSE06 single point with band energies (8 atoms, 147 k-points, bands at 3 k-points): 88 s on 16 vCPUs (AMD EPYC).", "Our DFT code, r²SCAN single point with band energies (8 atoms, 150 k-points, bands at 4 k-points): 13 s on 4 vCPUs (AMD EPYC).", "Our DFT code, r²SCAN DFPT Γ-point phonons, permittivity and Born charges with their ground state (8 atoms, 128 k-points, further k-points of its own for the field's response): 41 s on 16 vCPUs (AMD EPYC).", "pydefect, finite-size charge corrections, 11 runs: 2 to 4 s each on 4 vCPUs, summing to 28 s.", "Its runs, timed or not, include those on the perfect crystal, and any on an element, but not those behind its hull of competing phases."]}}